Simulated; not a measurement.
{"formula": "MnSb2Se4", "space_group": "C2/m", "property": "magnetic ground state among collinear orders", "method": {"name": "r²SCAN+rVV10", "program": "dft", "known_error": "On insulators without a U in our tests, it told rightly whether a magnet has a net moment or is an antiferromagnet in 124 of 135, missed measured ordered moments by 0.4 μB on average, and gave an order to 9 of 22 that really have none. Its competing phases and elements may have used one too. Put on one zero, their energies agreed within 0.13 meV per atom in nine of ten, but about one magnetic run in fifty ended in another state."}, "notes": ["The moments are spins alone, and a site's is that within a sphere whose radius is about 0.4 of its atom's shortest bond.", "A label such as Mn1 counts that element's sites, in the structure's order.", "The values with spin–orbit coupling rest on a further run, with no atom moved and the spins started along c. All the others leave it out.", "Without a U, the gap in r²SCAN+rVV10 of a compound with moments on an open d shell can be several times too narrow."], "caution": "Some of these results are doubtful; see the notes after them.", "values": {"magnetic_order": "antiferromagnetic", "kind_of_order_is_decided_in_this_method": true, "net_moment_μB_per_formula_unit": 0.0, "site_moments_μB": {"Mn1": [4.32, -4.32], "Mn2": [4.37, -4.37]}, "with_spin_orbit": {"sizes_of_spin_moments_μB": {"Mn": 4.34}}, "without_it_on_the_same_k_points": {"sizes_of_spin_moments_μB": {"Mn": 4.34}}, "list_of_orders": [{"order": "the ground state's order (spins opposed in none of the Mn1–Mn1 pairs at 3.97 Å, none of the Mn2–Mn2 pairs at 3.97 Å, all of the Mn1–Mn1 pairs at 6.89 Å and all of the Mn1–Mn2 pairs at 7.73 Å)", "energy_meV_per_magnetic_atom": -13.4}, {"order": "spins opposed in all of the Mn1–Mn1 pairs at 3.97 Å, all of the Mn2–Mn2 pairs at 3.97 Å, half of the Mn1–Mn1 pairs at 6.89 Å and none of the Mn1–Mn2 pairs at 7.73 Å", "energy_meV_per_magnetic_atom": -13.3}, {"order": "spins opposed in none of the Mn1–Mn1 pairs at 3.97 Å, none of the Mn2–Mn2 pairs at 3.97 Å, all of the Mn1–Mn1 pairs at 6.89 Å and none of the Mn1–Mn2 pairs at 7.73 Å", "energy_meV_per_magnetic_atom": -13.1}, {"order": "parallel spins", "energy_meV_per_magnetic_atom": 0}]}, "structure": {"cell": {"a": 13.204, "b": 3.967, "c": 15.419, "beta": 115.08}, "sites": [["Mn", "2a", 0, 0, 0], ["Mn", "2c", 0, 0, 0.5], ["Sb", "4i", 0.2314, 0, 0.3757], ["Sb", "4i", 0.3565, 0, 0.132], ["Se", "4i", 0.0124, 0, 0.1731], ["Se", "4i", 0.1653, 0, 0.6775], ["Se", "4i", 0.3419, 0, 0.9571], ["Se", "4i", 0.3952, 0, 0.5505]], "relaxed_in": "r²SCAN+rVV10", "starting_structure": "a calculated one from the Materials Project"}, "ground_state": {"method": "r²SCAN+rVV10", "program": "dft", "energy_above_hull_meV_per_atom": 0}, "notes_on_the_results": {"notes": ["By their coarse meshes of k-points, the list's energies can be several meV off.", "Spins are parallel out to 3.97 Å, and opposed in all of the Mn1–Mn1 pairs at 6.89 Å and in all of the Mn2–Mn2 pairs at 6.89 Å. The spins form alternating (1 0 −1) layers, 6.0 Å apart.", "This is the lowest state found from 12 collinear starts. The list's distances and energies, per Mn, are from rougher runs with fewer k-points, on the structure relaxed from parallel spins. With the two compared states relaxed and with the full k-points, this state lies 13.8 meV per Mn below parallel spins. The list leaves out further states, from −12.8 up.", "By our own fit to the orders' energies, the couplings compete. So a non-collinear order, which this search leaves out, may be lower."]}}